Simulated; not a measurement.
{"formula": "BaCeCuS3", "space_group": "Cmcm", "property": "relaxed structure and formation energy", "method": {"name": "r²SCAN+rVV10", "program": "dft"}, "notes": ["A learned potential took the relaxation's first steps, and DFT finished it. No distortion of lower symmetry was looked for, except any that an order of spins or orbitals brings, so the crystal may be unstable against one.", "The hull is built from a list of measured and predicted phases of these elements, in the same method. Most of those were relaxed by a learned potential and then loosely by DFT, which in a few left the potential's cell as it was.", "In our tests the cohesive energies of 22 transition metals missed by 0.4 eV per atom on average, and a compound carries its elements' errors in proportion.", "A label such as S1 counts that element's sites, in the structure's order.", "The formation energy is relative to bcc Ba, fcc Ce, fcc Cu and orthorhombic S₈.", "r²SCAN leaves the 4f electron of trivalent Ce at the Fermi level, which can make an insulator a metal. A partly filled 4f shell has several states in r²SCAN, and a calculation can end in one that is up to 0.1 eV per atom above the lowest.", "Its gap is called direct or indirect in the zone of the magnetic cell, which is twice as large as the crystal's primitive cell and folds its bands.", "Beside the open 4f shell of trivalent Ce, Eu or Yb, the gap in r²SCAN+rVV10 usually opens at the 4f levels, and was 4 to 8 times too narrow in our tests on five oxides.", "r²SCAN+rVV10 can choose the wrong magnetic order, or give one to a crystal that really has none.", "The moment on Ce is the spin alone, without the orbital moment, which opposes the spin and is usually larger."], "caution": "Some of these results are doubtful; see the notes after them.", "structure": {"cell": {"a": 4.105, "b": 13.39, "c": 10.625}, "sites": [["Ba", "4c", 0, 0.2563, 0.25], ["Ce", "4a", 0, 0, 0], ["Cu", "4c", 0, 0.5329, 0.25], ["S", "4c", 0, 0.9344, 0.25], ["S", "8f", 0, 0.3642, 0.5732]], "relaxed_in": "r²SCAN+rVV10", "before_relaxation": {"source": "a calculated one from the Open Quantum Materials Database", "space_group": "Cmcm", "cell": {"a": 4.132, "b": 13.626, "c": 10.712}, "sites": [["Ba", "4c", 0, 0.256, 0.25], ["Ce", "4a", 0, 0, 0], ["Cu", "4c", 0, 0.5331, 0.25], ["S", "4c", 0, 0.931, 0.25], ["S", "8f", 0, 0.3644, 0.574]]}}, "values": {"formation_energy_eV_per_atom": -1.966, "energy_above_hull_meV_per_atom": 0, "cohesive_energy_eV_per_atom": 5.29, "band_gap_eV": 0.22, "gap_is_direct": false, "least_direct_gap_eV": 0.24, "density_g_per_cm3": 4.97, "volume_Å3_per_atom": 24.33, "magnetic_order": "antiferromagnetic", "kind_of_order_is_decided_in_this_method": false, "net_moment_μB_per_formula_unit": 0.0, "dimensions_of_bonding": 3, "is_polar": false, "nearest_neighbours_Å": {"Cu–S": 2.33, "Ce–S": 2.8, "Ba–S": 3.15}, "neighbours": {"Ba": "8 S (2 at 3.15, 4 at 3.22 and 2 at 3.73 Å) and 3 Cu (2 at 3.63 and 1 at 3.70 Å) [1 more S at 4.31 Å]", "Ce": "6 S (2 at 2.80 and 4 at 2.85 Å) and 4 Cu at 3.39 Å [CeS₆ octahedron, angles 87 to 93°]", "Cu": "4 S (2 at 2.33 and 2 at 2.44 Å) and 4 Ce at 3.39 Å [CuS₄ tetrahedron, angles 107 to 115°]", "S1": "2 Cu at 2.44 Å (115° apart), 2 Ce at 2.80 Å and 2 Ba at 3.15 Å", "S2": "1 Cu at 2.33 Å, 2 Ce at 2.85 Å and 3 Ba (2 at 3.22 and 1 at 3.73 Å)"}, "lowest_mixture_of_other_formulas": [{"formula": "Ba2CeCu2S5", "space_group": "C2/m", "share_of_atoms": 0.556, "formation_energy_eV_per_atom": -1.785, "structure_is_by_analogy": true}, {"formula": "BaCe2S4", "space_group": "Pnma", "share_of_atoms": 0.389, "formation_energy_eV_per_atom": -2.45, "structure_is_by_analogy": true}, {"formula": "Cu", "share_of_atoms": 0.056}], "energy_above_that_mixture_meV_per_atom": -22}, "measured": ["Measured on BaCeCuS3 (orthorhombic Eu2CuS3 type, Pnma): band gap 1.8 eV (powder, 300 K, UV-vis absorption)."], "notes_on_the_results": {"notes": ["Through its 8 S, Ba shares faces with 2 Ba, edges with 4 Ba, 6 Ce and 3 Cu, and corners with 4 Ce and 4 Cu. Through its 6 S, Ce shares edges with 6 Ba, 2 Ce and 4 Cu, and corners with 4 Ba and 2 Ce (Ce–S–Ce 143°). Through its 4 S, Cu shares edges with 3 Ba and 4 Ce, and corners with 4 Ba and 2 Cu (Cu–S–Cu 115°).", "Another structure of this formula, one built by analogy with a form of BaLaCuS₃, in space group Pnma, is level with the crystal, and its volume is about 5% smaller.", "The relaxed crystal is itself among the listed phases, one built by analogy with a form of BaGdCuS₃.", "The magnetic order is undecided, since the lowest states are too close to rank with confidence.", "The gap depends on the order: in r²SCAN+rVV10 and on the same k-points, another state, with a net moment of 1.0 μB per formula unit, has a gap that is 0.08 eV narrower."], "on_the_method": {"known_error": "On compounds with a large volume per atom in our tests, it missed measured formation enthalpies by 0.06 eV per atom and volumes by 1.7% on average. Its competing phases and elements may have used any of our builds. Put on one zero, their energies agreed within 0.13 meV per atom in nine of ten, but about one magnetic run in fifty ended in another state."}}, "run_times": {"relaxation_and_ground_state": ["The learned potential PET-MAD, first guess at the structure, which DFT may not use (12 atoms): 12 s on 4 vCPUs (AMD EPYC).", "r²SCAN+rVV10 single point, 4 runs (12 atoms, 48 k-points, spin-polarised): from 30 s (light settings) to 59 s on 4 vCPUs (AMD EPYC), summing to 2.9 min.", "r²SCAN+rVV10 single point, 10 runs (spin-polarised): from 27 s (24 atoms, 24 k-points, light settings) to 1.9 min (24 atoms, 72 k-points) on 16 vCPUs, summing to 8.7 min.", "r²SCAN+rVV10 relaxation (12 atoms, 144 k-points, spin-polarised, 6 steps): 3.8 min on 16 vCPUs (Intel Xeon).", "r²SCAN+rVV10 single point (12 atoms, 48 k-points, light settings): 6 s on 4 vCPUs (AMD EPYC).", "r²SCAN+rVV10 single point with band energies, 2 runs (24 atoms, 72 k-points, spin-polarised): 2.3 min (bands at 109 k-points) and 2.7 min (bands at 31 k-points) on 16 vCPUs.", "Together these used 4.9 vCPU-hours."]}}